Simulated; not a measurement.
{"formula": "KBe2(BO3)F2", "space_group": "R32", "property": "Seebeck coefficient against doping and temperature", "of": {"carriers": "electrons"}, "method": {"name": "Boltzmann equation at a constant relaxation time, on HSE06's bands with spin–orbit coupling, as our own script fitted them to its levels and r²SCAN's", "program": "The DFT code and BoltzTraP2 26.3.1", "known_error": "In our only tests with gaps over 1 eV in r²SCAN, on three oxides and TiCoSb, whose gaps reach 2.2 eV, it fell short of all 14 measured coefficients, typically by a third."}, "notes": ["BoltzTraP2 interpolated the bands from 93 k-points that symmetry leaves distinct, and misses further points near the edges by about 1 meV.", "Each mass is that of one parabolic band with as many electrons and the same conductivity or Seebeck coefficient.", "The values without an axis are for grains of all orientations side by side.", "While one sign of carrier conducts, the coefficient depends on how the relaxation time changes with energy, and not on its length. The second set of values has scattering in proportion to the density of states, which in doped crystals missed measurements by more, nearly always falling short, and sometimes had the wrong sign.", "The highest power factor is sought among the dopings of 10¹⁷ to 10²¹ per cm³ that give the coefficient the carriers' own sign, and leave the Fermi level within 0.5 eV of the gap.", "Doping only moves the Fermi level in the static crystal's bands, which is crude at 10²¹ per cm³. Phonon drag and polarons are left out, and whether the crystal can be so doped or so heated isn't calculated.", "The remaining notes are on the crystal's structure and ground state.", "The gap in r²SCAN is typically 20 to 30% too narrow, by our tests."], "caution": "Some of these results are doubtful; see the notes after them.", "values": {"net_doping_per_cm3": [1e+18, 1e+19, 1e+20, 1e+21], "seebeck_coefficient_microvolt_per_K": {"300 K": [-424, -232, -79, null], "600 K": [-514, -318, -139, null], "900 K": [-567, -370, -183, null]}, "seebeck_coefficient_with_scattering_by_density_of_states_microvolt_per_K": {"300 K": [-376, -189, -54, null], "600 K": [-467, -273, -103, null], "900 K": [-520, -323, -142, null]}, "seebeck_coefficient_by_axis_microvolt_per_K": {"a": {"300 K": [-424, -232, -79, null], "600 K": [-514, -318, -139, null], "900 K": [-567, -370, -182, null]}, "c": {"300 K": [-425, -232, -79, null], "600 K": [-514, -318, -139, null], "900 K": [-568, -370, -184, null]}}, "conductivity_over_relaxation_time_1e18_per_ohm_m_s": {"300 K": [0.048, 0.48, 4.7, null], "600 K": [0.047, 0.47, 4.7, null], "900 K": [0.046, 0.46, 4.6, null]}, "conductivity_over_relaxation_time_by_axis_1e18_per_ohm_m_s": {"a": {"300 K": [0.044, 0.44, 4.3, null], "600 K": [0.043, 0.43, 4.3, null], "900 K": [0.043, 0.43, 4.2, null]}, "c": {"300 K": [0.056, 0.56, 5.5, null], "600 K": [0.055, 0.55, 5.4, null], "900 K": [0.054, 0.54, 5.4, null]}}, "fermi_level_above_the_conduction_band_bottom_eV": {"300 K": [-0.06, 0.0, 0.13, null], "600 K": [-0.18, -0.06, 0.11, null], "900 K": [-0.32, -0.13, 0.08, null]}, "conductivity_mass_in_electron_masses": {"300 K": [0.59, 0.59, 0.6, null], "600 K": [0.6, 0.6, 0.61, null], "900 K": [0.61, 0.61, 0.61, null]}, "seebeck_mass_in_electron_masses": {"300 K": [0.58, 0.59, 0.59, null], "600 K": [0.59, 0.59, 0.59, null], "900 K": [0.59, 0.59, 0.59, null]}, "highest_power_factor_over_relaxation_time_1e10_W_per_m_K2_s": {"300 K": 3.2, "600 K": 9.0, "900 K": 16}, "doping_at_that_power_factor_per_cm3": {"300 K": 4e+19, "600 K": 1e+20, "900 K": 2e+20}, "seebeck_coefficient_at_that_power_factor_microvolt_per_K": {"300 K": -131, "600 K": -132, "900 K": -132}, "gap_of_these_bands_eV": 8.13}, "structure": {"cell": {"a": 4.425, "c": 18.535}, "sites": [["K", "3a", 0, 0, 0], ["Be", "6c", 0, 0, 0.1976], ["B", "3b", 0, 0, 0.5], ["O", "9e", 0.6906, 0, 0.5], ["F", "6c", 0, 0, 0.2797]], "relaxed_in": "r²SCAN", "starting_structure": "a measured one from the Crystallography Open Database"}, "ground_state": {"method": "r²SCAN", "program": "dft", "energy_above_hull_meV_per_atom": 0, "magnetic_order": "none"}, "notes_on_the_results": {"notes": ["The bands are r²SCAN's, corrected by a fit to HSE06's own levels at 56 k-points. Near the edges the fit misses a point that is left out of it by about 2 meV, on average.", "The bands have a gap of 8.13 eV, against a gap of 6.94 eV in r²SCAN with spin–orbit coupling.", "Within 0.3 eV of their bottom, the conduction bands have minima at Γ (one valley).", "A null Seebeck coefficient at one doping is where the Fermi level would lie over 0.5 eV beyond the gap, which wasn't calculated."]}, "run_times": {"this_property": ["r²SCAN+SOC single point with band energies, 2 runs (9 atoms, 108 k-points): 9 s (bands at 48 k-points) and 10 s (bands at 55 k-points) on 16 vCPUs (AMD EPYC).", "r²SCAN+SOC single point with band energies, 2 runs (9 atoms, 108 k-points): 11 s (bands at 8 k-points) and 14 s (bands at 18 k-points) on 4 vCPUs (AMD EPYC).", "Gaussian-process model of a hybrid's correction to the bands, 3 runs: 1 to 2 s each on 4 vCPUs, summing to 4 s.", "HSE06+SOC single point with band energies, 2 runs (9 atoms, 49 k-points, light settings): 61 s (bands at 20 k-points) and 73 s (bands at 28 k-points) on 16 vCPUs (AMD EPYC).", "BoltzTraP2, band interpolation and Boltzmann transport (9 atoms, 10 bands, 93 irreducible k-points): 6 s on 4 vCPUs (AMD EPYC).", "BoltzTraP2, band interpolation and search for valleys (9 atoms, 10 bands, 93 irreducible k-points): 3 s on 4 vCPUs (Intel Xeon).", "Together these used 43 vCPU-minutes."]}}